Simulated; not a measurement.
{"title": "The resistivity that dilute Be adds to Ir", "method": "Plane-wave PAW DFT in our DFT code, at 570 eV with a Fermi–Dirac smearing of 0.1 eV. In a small cell of 64 sites, r²SCAN relaxed each defect from one or more shaken starts with no symmetry, and the lowest end was searched for lower electronic and magnetic states in each functional but LAK, which is run without spin, and only where r²SCAN finds no moment. A moment that gains under 0.01 eV is dropped. That form, and up to two within 0.2 eV of it, were then relaxed with their symmetry held in a large cell of 216 sites at the crystal's own lattice, which chose between them. The resistivity is that of a lone defect in the infinite metal, to all orders in the large cell's self-consistent potential (on 4×4×4 k-points), and is averaged over its equivalent sites and orientations. One at.% is one defect for each 100 of the crystal's atoms. PBEsol, RPBE and LAK take the same structure, scaled to their own volume of the crystal. It's the cold, dilute limit, with no phonons, clusters or Kondo effect, and with no spin–orbit coupling unless that is named.", "our tests": "In our r²SCAN tests on about ten symmetric defects in six good metals, a denser mesh or a smearing of 0.04 eV changed the resistivity by at most 2%, and a cell of half the size by at most 4% (or 5% for one very weak scatterer). On 28 impurities' places, about twice as many fresh starts of the same kinds found nothing lower by more than about 0.01 eV, but other kinds of start often did. The functionals' spread is no bound on the error. Where H, B, C, N, O, F, P, S, Cl or Ar stands for a host atom, it was also searched from farther off that site. That found a lower form or pair at about one site in five, as their records say. Other guests had that search only in a few roomy hosts. About 600 of the searched sites also had a wider search in VASP, which led to a still lower form or pair at about 4% of them, so some of the rest probably have one too.", "lab check": "This method passed its lab check on elemental metals. The main method differed from the measured residual resistivities of 67 solutes and vacancies, in 12 elemental metals, by 30% on average, where our limit for passing is 35%. The 6 vacancies were off by a factor of 1.6 on average (5 too high), and the 12 solutes in cobalt by a factor of 1.6 on average (11 too low). The worst was a magnetic solute, too low by a factor of 4.9 in r²SCAN, but within a quarter in three other functionals. The main method differed from 6 less certain values, among them Ru's only two, by a factor of 2.3 on average. We found no measurement for Rh, Ir or a compound.", "host": {"formula": "Ir", "structure": "fcc", "space group": "Fm-3m (225)", "a, b and c in r²SCAN, Å": [3.846, 3.846, 3.846]}, "defects": [{"defect": "Be on the Ir site", "the added resistivity in the dilute limit, in µΩ·cm per at.%, as a mean over directions": {"r²SCAN": 4.01, "PBEsol": 3.97, "RPBE": 4.01, "LAK": 4.12}, "the methods' range, as % of their mean": 4, "that resistivity from the small cell, in r²SCAN": {"relaxed": 3.92, "with the host's atoms left on their sites": 3.92, "relaxed, with spin–orbit coupling": 4.54}, "the relaxed defect, in r²SCAN": {"nearest atoms' distances from it, Å (and those of their sites in the perfect crystal)": ["12 Ir at 2.69 (2.72)"], "largest move of a host atom, Å": 0.03, "swelling of the crystal at a fixed number of sites, Å³, from the stress": -3.9, "Bader charge, e": 1.63}, "search": {"starts": 1}, "doubts": ["Some of these results are doubtful; see the notes after them."], "notes_on_the_results": {"doubts": ["Spin–orbit coupling, which these values lack, raises the small cell's by 16%."]}}], "series": ["The resistivity of Be in place of an atom in conductors for wiring", "The resistivity of foreign atoms on the Ir site of Ir"], "structures, in r²SCAN": {"crystal": {"primitive vectors, Å": [[0.0, 1.9228, 1.9228], [1.9228, 0.0, 1.9228], [1.9228, 1.9228, 0.0]], "atoms, Å": ["Ir 0 0 0"], "supercell, in primitive vectors": [[6, 0, 0], [0, 6, 0], [0, 0, 6]]}, "Be on the Ir site": {"place in the crystal, Å": [0.0, 0.0, 0.0], "nearest atoms, from there": ["Be 0 0 0", "Ir 1.899 1.899 0", "Ir -1.899 -1.899 0", "Ir 1.899 0 1.899", "Ir 0 -1.899 1.899", "Ir -1.899 0 -1.899", "Ir 0 1.899 -1.899", "Ir 0 1.899 1.899", "Ir -1.899 0 1.899", "Ir -1.899 1.899 0", "Ir 0 -1.899 -1.899", "Ir 1.899 0 -1.899", "Ir 1.899 -1.899 0", "Ir 0 0 3.829", "Ir 0 3.829 0", "Ir -3.829 0 0", "Ir 3.829 0 0", "Ir 0 -3.829 0", "Ir 0 0 -3.829"]}}, "run_times": ["r²SCAN relaxation of the perfect crystal in our DFT code (1 atoms): 4 s on 8 vCPUs (AMD EPYC).", "r²SCAN relaxations from several starts, without symmetry, in our DFT code (64 atoms): 1,131 s on 16 vCPUs (AMD EPYC 9755).", "r²SCAN search for lower electronic states in our DFT code (64 atoms): 595 s on 16 vCPUs (Intel Xeon 6975P-C).", "PBEsol stresses of the perfect crystal, for its volume, in our DFT code (1 atoms): 7 s on 8 vCPUs (AMD EPYC).", "PBEsol search for lower electronic states in our DFT code (64 atoms): 216 s on 16 vCPUs (Intel Xeon 6975P-C).", "RPBE stresses of the perfect crystal, for its volume, in our DFT code (1 atoms): 7 s on 8 vCPUs (AMD EPYC).", "RPBE search for lower electronic states in our DFT code (64 atoms): 262 s on 16 vCPUs (AMD EPYC 9755).", "r²SCAN relaxation in our DFT code (216 atoms): 110 s on 16 vCPUs (AMD EPYC).", "r²SCAN residual resistivity in our DFT code, 3 runs (64 to 216 atoms): 41 to 2,512 s each on 16 vCPUs (AMD EPYC, Intel Xeon).", "PBEsol residual resistivity in our DFT code (216 atoms): 1,275 s on 16 vCPUs (Intel Xeon).", "RPBE residual resistivity in our DFT code (216 atoms): 356 s on 16 vCPUs (AMD EPYC).", "LAK stresses of the perfect crystal, for its volume, in our DFT code (1 atoms): 8 s on 8 vCPUs (AMD EPYC).", "LAK residual resistivity in our DFT code (216 atoms): 622 s on 16 vCPUs (Intel Xeon).", "r²SCAN+SOC residual resistivity in our DFT code (64 atoms): 424 s on 16 vCPUs (Intel Xeon).", "r²SCAN single point on the perfect supercell in our DFT code, 2 runs (64 to 216 atoms): 8 to 52 s each on 16 vCPUs (AMD EPYC).", "PBEsol single point on the perfect supercell in our DFT code (216 atoms): 41 s on 16 vCPUs (AMD EPYC).", "RPBE single point on the perfect supercell in our DFT code (216 atoms): 55 s on 16 vCPUs (AMD EPYC).", "r²SCAN stresses of the perfect crystal, for its volume, in our DFT code (1 atoms): 6 s on 8 vCPUs (AMD EPYC)."]}